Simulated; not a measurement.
{"formula": "Rb2SnTe2", "space_group": "Cmc2_1", "property": "relaxed structure and formation energy", "method": {"name": "r²SCAN+rVV10", "program": "dft"}, "notes": ["A learned potential took the relaxation's first steps, and DFT finished it. No distortion of lower symmetry was looked for, except any that an order of spins or orbitals brings, so the crystal may be unstable against one.", "The values with spin–orbit coupling rest on a further run, with no atom moved. All the others leave it out.", "The hull is built from a list of measured and predicted phases of these elements, in the same method. Most of those were relaxed by a learned potential and then loosely by DFT, which in a few left the potential's cell as it was.", "A label such as Rb1 counts that element's sites, in the structure's order.", "The formation energy is relative to bcc Rb, grey Sn and trigonal Te.", "Our list of phases has no other structure of this formula, so none was compared.", "The gap in r²SCAN+rVV10 is typically 20 to 30% too narrow, by our tests.", "With spin–orbit coupling a gap in r²SCAN+rVV10 is usually too narrow, so it needn't be nearer the real one than the gap without."], "values": {"formation_energy_eV_per_atom": -0.883, "energy_above_hull_meV_per_atom": 61, "cohesive_energy_eV_per_atom": 2.91, "band_gap_eV": 1.33, "gap_is_direct": false, "least_direct_gap_eV": 1.41, "density_g_per_cm3": 4.37, "volume_Å3_per_atom": 41.45, "magnetic_order": "none", "formation_energy_with_spin_orbit_eV_per_atom": -0.878, "band_gap_with_spin_orbit_eV": 1.19, "least_direct_gap_with_spin_orbit_eV": 1.25, "dimensions_of_bonding": 3, "is_polar": true, "nearest_neighbours_Å": {"Sn–Te": 2.81, "Rb–Te": 3.6}, "neighbours": {"Rb1": "5 Te (2 at 3.60, 2 at 3.74 and 1 at 4.16 Å), 4 Sn (2 at 3.77 and 2 at 4.15 Å) and 2 Rb at 4.02 Å", "Rb2": "6 Te at 3.61 to 3.88 Å [RbTe₆ octahedron, angles 76 to 102°]", "Sn": "3 Te (1 at 2.81 and 2 at 2.97 Å) [SnTe₃ trigonal pyramid]", "Te1": "2 Sn at 2.97 Å (101° apart) and 5 Rb at 3.70 to 4.16 Å", "Te2": "1 Sn at 2.81 Å and 6 Rb (2 at 3.60, 2 at 3.61 and 2 at 3.74 Å)"}, "lowest_mixture_of_other_formulas": [{"formula": "Rb3SnTe3", "space_group": "C2/c", "share_of_atoms": 0.933, "formation_energy_eV_per_atom": -1.012, "structure_is_by_analogy": true}, {"formula": "Sn", "share_of_atoms": 0.067}], "energy_above_that_mixture_meV_per_atom": 61}, "structure": {"cell": {"a": 4.583, "b": 23.863, "c": 7.58}, "sites": [["Rb", "4a", 0, 0.0281, 0], ["Rb", "4a", 0, 0.1965, 0.2495], ["Sn", "4a", 0, 0.3957, 0.1872], ["Te", "4a", 0, 0.1817, 0.7396], ["Te", "4a", 0, 0.4178, 0.8236]], "relaxed_in": "r²SCAN+rVV10", "before_relaxation": {"source": "a calculated one from the Alexandria database", "space_group": "Cmc2_1", "cell": {"a": 4.734, "b": 23.848, "c": 7.857}, "sites": [["Rb", "4a", 0, 0.0314, 0], ["Rb", "4a", 0, 0.1958, 0.2599], ["Sn", "4a", 0, 0.3962, 0.181], ["Te", "4a", 0, 0.1801, 0.7389], ["Te", "4a", 0, 0.4204, 0.827]]}}, "notes_on_the_results": {"notes": ["Through its 3 Te, Sn shares corners with 2 Sn (Sn–Te–Sn 101°). That count leaves out Rb.", "No moments survive from a start with parallel spins.", "The band gap is indirect, from a point near k = (0.09, 1, 0.06) to a point near k = (0, 1, 0.33). At their nearest, the two edges' k-points lie 0.25 Å⁻¹ apart. The least direct gap lies at a point near k = (0, 1, 0.21). Here k is in the reciprocal axes of the conventional cell."], "on_the_method": {"known_error": "On compounds with a large volume per atom in our tests, it missed measured formation enthalpies by 0.06 eV per atom and volumes by 1.7% on average. Its competing phases and elements may have used any of our builds. Put on one zero, their energies agreed within 0.13 meV per atom in nine of ten, but about one magnetic run in fifty ended in another state."}}, "run_times": {"relaxation_and_ground_state": ["The learned potential PET-MAD, first guess at the structure, which DFT may not use (10 atoms): 12 s on 4 vCPUs (Intel Xeon).", "r²SCAN+rVV10 single point, 2 runs (10 atoms, 20 k-points): 14 s and 36 s (spin-polarised) on 4 vCPUs (Intel Xeon).", "r²SCAN+rVV10 relaxation (10 atoms, 20 k-points, 7 steps): 35 s on 4 vCPUs (Intel Xeon).", "r²SCAN+rVV10 relaxation (10 atoms, 135 k-points, 5 steps): 20 s on 16 vCPUs (Intel Xeon).", "r²SCAN+rVV10 single point with band energies (10 atoms, 20 k-points, bands at 47 k-points): 25 s on 16 vCPUs (Intel Xeon).", "r²SCAN+rVV10 single point with band energies, 2 runs (10 atoms, 20 k-points): 28 s (bands at 15 k-points) and 31 s (bands at 22 k-points) on 4 vCPUs (Intel Xeon).", "r²SCAN+rVV10+SOC single point with band energies, 2 runs (10 atoms, 20 k-points): 8 s (bands at 12 k-points) and 10 s (with a search for the band edges over many further k-points) on 16 vCPUs (AMD EPYC).", "Together these used 27 vCPU-minutes."]}}